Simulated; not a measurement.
{"formula": "BaInF6", "space_group": "P2/c", "property": "orbital make-up of the electronic states", "method": {"name": "r²SCAN, with Löwdin's projections of the states", "program": "our DFT code", "known_error": "In our tests on 61 crystals, our DFT code and VASP agreed within 0.05 eV on a centre and 1 point on a share nine times in ten, but another choice of orbitals often changes a share by 10 to 60% of itself, and typically moves a centre by 0.1 eV, or by 0.3 for an early metal's d and 0.7 for a metal's p."}, "notes": ["Our DFT code projects the states on free atoms' orbitals, made orthogonal by Löwdin's method, and our own script averages over energy, so counts and shares are approximate.", "A shell's centre is the mean energy of the middle 80% of its filled states, over all its element's atoms, and its marks are the means around their 10% and 90% points. Its count includes its share of the bonds, so a formally empty shell has one too.", "What a shell has below the lowest energy that is counted, as in the 2s bands of N, O and F, is left out, so its count can be short.", "Energies are from the valence-band top, and states are counted down to −12 eV, or −17 for Ba 5p and In 5s. A shell may have gaps between its marks, so its centre is a mean and needn't be a level. Weight in a distant band can pull a mark far out, and the centre too.", "The shares of the highest filled and the lowest empty state are means over any states that are degenerate with them. Those within 0.3 eV can differ, since a flatter band nearby can outweigh that state.", "The rest of the states lies in shells that aren't named, such as most elements' outer s, or in no orbital, as between the atoms. Most metals' empty p shells aren't projected on, so their neighbours' counts and shares take in part of that weight.", "The empty d shell of Ba is projected on for the shares, and not for the counts.", "The d shell of Ba is wide enough to take in part of the neighbours' states, so its weight in the filled states can be too high.", "These states are calculated without spin–orbit coupling, which would split Ba 5p and In 5p.", "The remaining notes are on the crystal's structure and ground state.", "Where the moments lie on non-metals, the gap in r²SCAN can be far narrower than a hybrid functional's.", "r²SCAN can choose the wrong magnetic order, or give one to a crystal that really has none."], "caution": "The crystal's structure or ground state is in some doubt; see the notes after the results.", "structure": {"cell": {"a": 4.73, "b": 7.811, "c": 6.702, "beta": 97.64}, "sites": [["Ba", "2e", 0, 0.2233, 0.25], ["In", "2f", 0.5, 0.7561, 0.25], ["F", "4g", 0.1494, 0.4233, 0.6627], ["F", "4g", 0.2164, 0.0659, 0.6233], ["F", "4g", 0.4436, 0.2932, 0.0409]], "relaxed_in": "r²SCAN", "starting_structure": "a calculated one from the Alexandria database"}, "values": {"filled_shells": {"Ba 5p": {"electrons_per_atom": 5.9, "centre_eV": -8.18, "lower_mark_eV": -8.3, "upper_mark_eV": -7.2}, "In 5s": {"electrons_per_atom": 0.4, "centre_eV": -3.75, "lower_mark_eV": -4.3, "upper_mark_eV": -2.5}, "In 5p": {"electrons_per_atom": 0.5, "centre_eV": -2.2, "lower_mark_eV": -4.1, "upper_mark_eV": -1.0}, "F 2p": {"electrons_per_atom": 5.6, "centre_eV": -1.3, "lower_mark_eV": -3.4, "upper_mark_eV": -0.2}}, "shares_within_0.3_eV_of_the_valence_band_top_percent": {"F 2p": 97, "the rest": 2}, "shares_within_0.3_eV_of_the_conduction_band_bottom_percent": {"F 2p": 97, "In 5p": 1, "the rest": 2}, "shares_of_the_highest_filled_state_percent": {"F 2p": 97, "the rest": 2}, "shares_of_the_lowest_empty_state_percent": {"F 2p": 96, "Ba 5d": 1, "In 5p": 1, "the rest": 2}}, "ground_state": {"method": "r²SCAN", "program": "our DFT code", "energy_above_hull_meV_per_atom": 91, "magnetic_order": "antiferromagnetic", "kind_of_order_is_decided_in_this_method": false}, "notes_on_the_results": {"notes": ["The highest energy at which Ba 5p holds most of the states is −8.02 eV, and the next band begins 3.05 eV above that.", "The remaining notes are on the crystal's structure and ground state.", "The crystal's relaxation began in space group R-3m with 8 atoms in the primitive cell, and didn't keep that symmetry.", "Against the structure on which the magnetic orders were first compared, the lowest one's relaxation strains the crystal by up to 6.1% and shifts atoms by up to 0.35 Å."]}, "run_times": {"this_property": ["Our DFT code, r²SCAN single point with density of states, 2 runs (32 atoms, 72 k-points, 432-point k-mesh for the density of states, spin-polarised): 1.9 to 2.0 min each on 16 vCPUs (AMD EPYC).", "Of these, the runs added for the analysis of the shells (methods run: r²SCAN) used 32 vCPU-minutes.", "Of these, the runs added for the analysis of the band edges (methods run: r²SCAN) used 30 vCPU-minutes.", "A calculation may also rest on runs that weren't added for it."]}}